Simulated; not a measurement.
{"formula": "NbNi2B2", "space_group": "I4/mmm", "property": "orbital make-up of the electronic states", "method": {"name": "r²SCAN, with Löwdin's projections of the states", "program": "our DFT code", "known_error": "In our tests on 61 crystals, our DFT code and VASP agreed within 0.05 eV on a centre and 1 point on a share nine times in ten, but another choice of orbitals often changes a share by 10 to 60% of itself, and typically moves a centre by 0.1 eV, or by 0.3 for an early metal's d and 0.7 for a metal's p."}, "notes": ["Our DFT code projects the states on free atoms' orbitals, made orthogonal by Löwdin's method, and our own script averages over energy, so counts and shares are approximate.", "A shell's centre is the mean energy of the middle 80% of its filled states, over all its element's atoms, and its marks are the means around their 10% and 90% points. Its count includes its share of the bonds, so a formally empty shell has one too.", "Energies are from the Fermi level, and states are counted down to −12 eV, or −17 for Nb 4d and B 2p. A shell may have gaps between its marks, so its centre is a mean and needn't be a level. Weight in a distant band can pull a mark far out, and the centre too.", "Densities of states are of both spins, and are converged to about 5%, except beside narrow peaks and in dips. Those at the Fermi level are averaged over about 0.1 eV, so beside a steep edge they take in its tail.", "The rest of the states lies in shells that aren't named, such as most elements' outer s, or in no orbital, as between the atoms. Most metals' empty p shells aren't projected on, so their neighbours' counts and shares take in part of that weight."], "caution": "The crystal's structure or ground state is in some doubt; see the notes after the results.", "structure": {"cell": {"a": 3.326, "c": 8.725}, "sites": [["Nb", "2a", 0, 0, 0], ["Ni", "4d", 0, 0.5, 0.25], ["B", "4e", 0, 0, 0.3983]], "relaxed_in": "r²SCAN", "starting_structure": "a calculated one from the Alexandria database"}, "values": {"filled_shells": {"Nb 4d": {"electrons_per_atom": 4.1, "centre_eV": -3.47, "lower_mark_eV": -8.0, "upper_mark_eV": -0.6}, "Ni 3d": {"electrons_per_atom": 8.7, "centre_eV": -2.87, "lower_mark_eV": -5.0, "upper_mark_eV": -1.1}, "B 2p": {"electrons_per_atom": 2.7, "centre_eV": -4.53, "lower_mark_eV": -7.8, "upper_mark_eV": -1.4}}, "states_at_the_fermi_level_per_eV_per_atom": 0.42, "mean_states_per_eV_per_atom_in_ranges_from_the_fermi_level": {"−1.5 to 0 eV": 0.61, "−0.3 to 0 eV": 0.51, "0 to 0.3 eV": 0.59, "0 to 1.5 eV": 0.4}, "shares_at_the_fermi_level_percent": {"Ni 3d": 49, "Nb 4d": 32, "B 2p": 14, "the rest": 4}, "states_at_the_fermi_level_per_eV_per_atom_of_its_element": {"Nb 4d": 0.68, "Ni 3d": 0.52, "B 2p": 0.15}}, "ground_state": {"method": "r²SCAN", "program": "our DFT code", "energy_above_hull_meV_per_atom": 13, "magnetic_order": "antiferromagnetic", "kind_of_order_is_decided_in_this_method": false}, "notes_on_the_results": {"notes": ["Within 1.5 eV of the Fermi level the density of states, per eV and atom and averaged over about 0.1 eV, is highest (1.11) at the lower end of that range. Within 1.5 eV of the Fermi level it is lowest (0.17) at +1.45 eV.", "The remaining notes are on the crystal's structure and ground state.", "The magnetic order is undecided, since the lowest states are too close to rank with confidence. DFT often gives a metal weak moments that the real one lacks, so this one's may not be real."]}, "run_times": {"this_property": ["Our DFT code, r²SCAN single point with density of states (10 atoms, 648 k-points, 3,584-point k-mesh for the density of states, spin-polarised): 40 s on 16 vCPUs (AMD EPYC)."]}}